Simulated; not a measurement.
{"formula": "K2Mo4O13", "space_group": "P-1", "property": "effective masses", "method": {"name": "r²SCAN without spin–orbit coupling or phonons, as the bare bands' conductivity masses, averaged over each edge's carriers at 300 K", "program": "The DFT code and BoltzTraP2 26.3.1"}, "notes": ["A carrier's mass is the harmonic mean over directions.", "The distance to the next band is the least at one k-point, among the states within 0.1 eV of the edge.", "A density-of-states mass gives the effective density of states at 300 K, and can lie under the conductivity mass where a band isn't parabolic.", "Values are capped at 50 mₑ. A heavier mass is only rough, and the interpolation's noise can make it far too light.", "Coordinates of k are in the reciprocal axes of the conventional cell.", "The remaining notes are on the crystal's structure and ground state.", "A real form can lie above another if it is made at high pressure or temperature. DFT can also misrank two forms, as r²SCAN puts rutile above anatase, and hcp Co above bcc.", "In a wide-gap oxide of Ti, V, Nb, Ta, Mo or W, the gap in r²SCAN is typically 0 to 15% below the measured edge of absorption, by our tests."], "caution": "Some of these results are doubtful; see the notes after them.", "values": {"electron_mass_mₑ": 16, "electron_masses_by_direction_mₑ": {"at 16° from b": 7.9, "at 15° from [101]": 20, "at 14° from [10−1]": "over 50"}, "electron_density_of_states_mass_mₑ": 12, "effective_density_of_conduction_states_at_300_K_per_cm3": 9.8e+20, "conduction_bottom_at": "near k = (0.17, −0.28, 0.47)", "distance_to_the_next_conduction_band_eV": 0.03, "hole_mass_mₑ": 30, "hole_masses_by_direction_mₑ": {"at 15° from [111]": 22, "at 6° from b": 30, "at 16° from [10−1]": 48}, "hole_density_of_states_mass_mₑ": 16, "effective_density_of_valence_states_at_300_K_per_cm3": 1.7e+21, "valence_top_at": "Γ", "distance_to_the_next_valence_band_eV": 0.0}, "structure": {"cell": {"a": 8.047, "b": 8.357, "c": 10.098, "alpha": 107.21, "beta": 103.46, "gamma": 109.44}, "sites": [["K", "2i", 0.1902, 0.2394, 0.3116], ["K", "2i", 0.2438, 0.7845, 0.4326], ["Mo", "2i", 0.2761, 0.6058, 0.727], ["Mo", "2i", 0.2733, 0.2008, 0.707], ["Mo", "2i", 0.3125, 0.5048, 0.0501], ["Mo", "2i", 0.3281, 0.9084, 0.0614], ["O", "2i", 0.0875, 0.6445, 0.6546], ["O", "2i", 0.0965, 0.9833, 0.6436], ["O", "2i", 0.1405, 0.3463, 0.6622], ["O", "2i", 0.1536, 0.941, 0.9589], ["O", "2i", 0.1803, 0.2837, 0.9075], ["O", "2i", 0.2122, 0.6355, 0.9439], ["O", "2i", 0.2153, 0.511, 0.1836], ["O", "2i", 0.2957, 0.9435, 0.2279], ["O", "2i", 0.3677, 0.1869, 0.5692], ["O", "2i", 0.3972, 0.6178, 0.6083], ["O", "2i", 0.4507, 0.8631, 0.8811], ["O", "2i", 0.4641, 0.515, 0.8643], ["O", "2i", 0.4754, 0.2143, 0.8546]], "relaxed_in": "r²SCAN", "starting_structure": "a measured one from the Crystallography Open Database"}, "ground_state": {"method": "r²SCAN", "program": "dft", "energy_above_hull_meV_per_atom": 15, "magnetic_order": "none"}, "notes_on_the_results": {"notes": ["Electrons, whose edge lies at a point near k = (0.17, −0.28, 0.47): 7.92 mₑ at 16° from b, 19.7 at 15° from [101] and 82 at 14° from [10−1], with a harmonic mean of 15.9. Their density-of-states mass, with all bands and valleys, is 11.5 mₑ. At the edge's own wavevector, the next band lies 0.22 eV higher. Among the states within 0.1 eV of the edge, that vertical distance falls to about 0.03 eV.", "A check of the slopes at some points suggests that the interpolation makes the holes about 8% too heavy.", "The remaining notes are on the crystal's structure and ground state.", "The crystal lies 15 meV per atom above another structure of this formula, one from the Materials Project in space group Pbca."], "on_the_method": {"known_error": "We have no test on bands as narrow as its electrons' and holes', whose masses depend strongly on the functional, and whose real carriers often hop as small polarons."}}, "run_times": {"this_property": ["r²SCAN single point with band energies, 6 runs (38 atoms, 18 k-points): from 10 s (bands at 1 k-point) to 69 s (bands at 320 k-points) on 16 vCPUs (AMD EPYC), summing to 4.0 min.", "BoltzTraP2, band interpolation and Boltzmann transport (38 atoms, 17 bands, 422 irreducible k-points): 6 s on 4 vCPUs (Intel Xeon).", "Together these used 64 vCPU-minutes."]}}